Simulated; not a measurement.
{"formula": "Ba2SiS4", "space_group": "P2_1/m", "property": "Seebeck coefficient against doping and temperature", "of": {"carriers": "electrons"}, "method": {"name": "Boltzmann equation at a constant relaxation time, on r²SCAN's bands with spin–orbit coupling and without rVV10", "program": "The DFT code and BoltzTraP2 26.3.1", "known_error": "In our only tests with gaps over 1 eV in r²SCAN, on three oxides and TiCoSb, whose gaps reach 2.2 eV, it fell short of all 14 measured coefficients, typically by a third. Our checks add no k-points between the lines that a note describes, so a value can occasionally be off by several times what they show, above all where many bands cross near an edge, as in a supercell."}, "notes": ["Each mass is that of one parabolic band with as many electrons and the same conductivity or Seebeck coefficient.", "The values without an axis are for grains of all orientations side by side. In so low a symmetry the axes are the conductivity's principal ones, which are found anew at each doping and temperature.", "While one sign of carrier conducts, the coefficient depends on how the relaxation time changes with energy, and not on its length. The second set of values has scattering in proportion to the density of states, which in doped crystals missed measurements by more, nearly always falling short, and sometimes had the wrong sign.", "The highest power factor is sought among the dopings of 10¹⁷ to 10²¹ per cm³ that give the coefficient the carriers' own sign, and leave the Fermi level within 0.5 eV of the gap.", "Doping only moves the Fermi level in the static crystal's bands, which is crude at 10²¹ per cm³. Phonon drag and polarons are left out, and whether the crystal can be so doped or so heated isn't calculated.", "The remaining notes are on the crystal's structure and ground state.", "The gap in r²SCAN+rVV10 is typically 20 to 30% too narrow, by our tests."], "values": {"net_doping_per_cm3": [1e+18, 1e+19, 1e+20, 1e+21], "seebeck_coefficient_microvolt_per_K": {"300 K": [-556, -360, -183, -59], "600 K": [-664, -467, -274, -105], "900 K": [-717, -519, -323, -139]}, "seebeck_coefficient_with_scattering_by_density_of_states_microvolt_per_K": {"300 K": [-484, -288, -116, -53], "600 K": [-602, -404, -218, -76], "900 K": [-662, -464, -271, -96]}, "seebeck_coefficient_by_axis_microvolt_per_K": {"best conducting": {"300 K": [-572, -377, -200, -60], "600 K": [-677, -479, -285, -104], "900 K": [-721, -523, -326, -134]}, "second": {"300 K": [-541, -344, -161, -65], "600 K": [-637, -439, -279, -114], "900 K": [-725, -527, -332, -149]}, "third": {"300 K": [-547, -352, -177, -46], "600 K": [-667, -470, -246, -97], "900 K": [-699, -501, -306, -140]}}, "conductivity_over_relaxation_time_1e18_per_ohm_m_s": {"300 K": [0.027, 0.27, 2.5, 21], "600 K": [0.023, 0.23, 2.3, 21], "900 K": [0.022, 0.21, 2.1, 20]}, "conductivity_over_relaxation_time_by_axis_1e18_per_ohm_m_s": {"best conducting": {"300 K": [0.036, 0.36, 3.5, 36], "600 K": [0.035, 0.35, 3.5, 35], "900 K": [0.034, 0.34, 3.4, 32]}, "second": {"300 K": [0.025, 0.25, 2.2, 16], "600 K": [0.018, 0.18, 1.7, 16], "900 K": [0.016, 0.16, 1.6, 16]}, "third": {"300 K": [0.02, 0.2, 1.8, 12], "600 K": [0.017, 0.17, 1.7, 12], "900 K": [0.015, 0.14, 1.4, 12]}}, "fermi_level_above_the_conduction_band_bottom_eV": {"300 K": [-0.1, -0.04, 0.03, 0.18], "600 K": [-0.27, -0.15, -0.02, 0.17], "900 K": [-0.45, -0.27, -0.09, 0.15]}, "conductivity_mass_in_electron_masses": {"300 K": [1.0, 1.0, 1.1, 1.3], "600 K": [1.2, 1.2, 1.2, 1.3], "900 K": [1.3, 1.3, 1.3, 1.4]}, "seebeck_mass_in_electron_masses": {"300 K": [1.6, 1.6, 1.8, 2.0], "600 K": [1.9, 1.9, 1.9, 1.9], "900 K": [1.9, 1.9, 1.9, 1.8]}, "highest_power_factor_over_relaxation_time_1e10_W_per_m_K2_s": {"300 K": 9.8, "600 K": 25, "900 K": 39}, "doping_at_that_power_factor_per_cm3": {"300 K": 4e+20, "600 K": 5e+20, "900 K": 8e+20}, "seebeck_coefficient_at_that_power_factor_microvolt_per_K": {"300 K": -111, "600 K": -147, "900 K": -159}, "gap_of_these_bands_eV": 3.54}, "structure": {"cell": {"a": 6.594, "b": 6.724, "c": 8.898, "beta": 109.3}, "sites": [["Ba", "2e", 0.2066, 0.25, 0.0381], ["Ba", "2e", 0.3025, 0.25, 0.5825], ["Si", "2e", 0.8028, 0.25, 0.2172], ["S", "2e", 0.59, 0.25, 0.3522], ["S", "2e", 0.6514, 0.25, 0.9636], ["S", "4f", -0.007, 0.4993, 0.722]], "relaxed_in": "r²SCAN+rVV10", "starting_structure": "a calculated one from the Alexandria database"}, "ground_state": {"method": "r²SCAN+rVV10", "program": "dft", "energy_above_hull_meV_per_atom": 0, "magnetic_order": "none"}, "notes_on_the_results": {"notes": ["The bands have a gap of 3.54 eV, against a gap of 3.55 eV without spin–orbit coupling.", "Within 0.3 eV of their bottom, the conduction bands have minima at a point near k = (0.27, 0, 0.12) (2 valleys) and at a point near k = (0.5, 0.32, 0) (2 valleys, 0.08 eV higher). Here k is in the reciprocal axes of the conventional cell. Valleys with a barrier of under 15 meV between them count as one. Where two bands cross, the interpolation can make the crossing look like a valley.", "The sums count the calculated bands' states within 1.2 eV of the band edges, with BoltzTraP2's limit on the Fermi function's argument (fd._FD_XMAX) set to 60. For the second set, our script finds the mean squared velocity at each energy in bins of 0.005 meV, on up to eight randomly shifted k-meshes.", "BoltzTraP2 interpolated the bands from 2,891 k-points that symmetry leaves distinct, and misses further points near the edges by about 1 meV. The crystal's lattice planes lie up to 8.4 Å apart, so each k-point near a band edge was put on a line of 16 across the zone, at right angles to those planes. As a check, the sums were repeated with lines of half as many, and with a Fourier series that is smoother from one line to the next, each time with other random shifts. That changes the given tables of Seebeck coefficients and conductivities by 2% or less, with a coefficient's size taken as at least 86 μV/K and at most 500."]}, "run_times": {"this_property": ["r²SCAN single point, 2 runs (14 atoms): 9 s (24 k-points) and 10 s (96 k-points) on 4 vCPUs (AMD EPYC).", "r²SCAN single point with band energies (14 atoms, 24 k-points, bands at 85 k-points): 13 s on 16 vCPUs (AMD EPYC).", "r²SCAN single point with band energies, 2 runs (14 atoms, 24 k-points): 16 s (bands at 30 k-points) and 17 s (bands at 33 k-points) on 4 vCPUs (AMD EPYC).", "r²SCAN+SOC single point with band energies, 3 runs (14 atoms, 24 k-points): from 34 s (bands at 35 k-points) to 2.2 min (bands at 240 k-points) on 16 vCPUs (Intel Xeon), summing to 4.2 min.", "r²SCAN+SOC single point with band energies, 11 runs (14 atoms, 24 k-points): from 2.0 min to 3.9 min (both of those: bands at 229 k-points) on 16 vCPUs (Intel Xeon), summing to 31 min.", "BoltzTraP2, band interpolation and Boltzmann transport, 3 runs (14 atoms, 18 bands): from 22 s (1,455 irreducible k-points) to 84 s (2,891 irreducible k-points) on 4 vCPUs, summing to 2.4 min.", "BoltzTraP2, band interpolation and search for valleys (14 atoms, 18 bands, 381 irreducible k-points): 3 s on 4 vCPUs (AMD EPYC).", "Together these used 9.6 vCPU-hours."]}}